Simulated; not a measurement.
{"formula": "Gd(SH)2Cl", "space_group": "P2_1/m", "property": "refractive index and optical absorption", "method": {"name": "r²SCAN+rVV10 by independent particles, moved to HSE06's gap, without excitons, local fields, phonons or spin–orbit coupling", "program": "dft", "known_error": "We have no test on magnets, and in our tests on 54 other crystals with direct gaps over 1.2 eV, it missed the refractive index measured below the gap by 3% on average."}, "notes": ["In a magnet one shift for all transitions is crude, and those within an ion's own shell, which colour many such crystals, are missing. r²SCAN+rVV10 misplaces the f levels of Gd, so the transitions from or to them are unreliable.", "The onsets share the error of HSE06's gap. In our tests on 150 semiconductors to which it gave 1 to 4 eV, HSE06 missed the measured gap by 0.3 eV on average, and was up to about 1 eV too narrow in ionic ones.", "The remaining notes are on the crystal's structure and ground state.", "The gap in r²SCAN+rVV10 is typically 20 to 30% too narrow, by our tests.", "r²SCAN+rVV10 can choose the wrong magnetic order, or give one to a crystal that really has none."], "caution": "The crystal's structure or ground state is in some doubt; see the notes after the results.", "structure": {"cell": {"a": 7.546, "b": 4.189, "c": 7.71, "beta": 120.81}, "sites": [["Gd", "2e", 0.1706, 0.25, 0.3359], ["H", "2e", 0.2683, 0.25, 0.8985], ["H", "2e", 0.6271, 0.25, 0.2289], ["S", "2e", 0.101, 0.25, 0.9171], ["S", "2e", 0.8146, 0.25, 0.3973], ["Cl", "2e", 0.5848, 0.25, 0.6924]], "relaxed_in": "r²SCAN+rVV10", "starting_structure": "a calculated one, made by putting other elements into a structure from the Materials Project or the Crystallography Open Database and relaxing it with the learned potential PET-OMat"}, "values": {"refractive_index_at_long_wavelengths": 2.12, "electronic_permittivity": 4.5, "refractive_index_at_589_nm": 2.19, "refractive_index_at_589_nm_by_polarisation": {"nearly perpendicular to the bc plane": 2.18, "at 7° from c": 2.19, "along b": 2.2}, "birefringence_at_long_wavelengths": 0.015, "birefringence_at_589_nm": 0.026, "abbe_number": 22, "onset_of_direct_absorption_at_1_per_μm_eV": 3.5, "onset_above_band_gap_eV": 0.16, "onset_of_direct_absorption_at_10_per_μm_eV": 4.72, "direct_absorption_at_589_nm_per_μm": 0, "efficiency_of_an_ideal_solar_cell_0.5_μm_thick_by_direct_absorption_percent": 1.3}, "ground_state": {"method": "r²SCAN+rVV10", "program": "dft", "energy_above_hull_meV_per_atom": 0, "magnetic_order": "ferromagnetic", "kind_of_order_is_decided_in_this_method": false}, "notes_on_the_results": {"notes": ["Every transition is moved up by 0.74 eV, which makes the least direct gap 3.34 eV, as in HSE06. That is also its band gap.", "The transition across r²SCAN+rVV10's least direct gap, at Γ, is forbidden or nearly so: its Kane energy 2|p|²/m is under 0.01 eV. The first transition at that point whose mean Kane energy is 1 eV or more lies 1.60 eV higher.", "The polarisations' onsets lie close together: their spread, from where one reaches 1 per μm to where all do, is 0.07 eV.", "Up to 10 eV, the mean ε₂, smoothed by 0.1 eV, has peaks of 0.62 at 3.9 eV and 7.2 at 7.0 eV.", "The remaining notes are on the crystal's structure and ground state.", "The crystal's strongest bonds, judged by their lengths, formed layers before its relaxation, and now form a three-dimensional network.", "The magnetic order is undecided, since the lowest states are too close to rank with confidence."]}, "run_times": {"this_property": ["HSE06 single point with band energies (12 atoms, 45 k-points, bands at 9 k-points, spin-polarised): 39 s on 16 vCPUs (Intel Xeon).", "r²SCAN+rVV10 single point with independent-particle optics (12 atoms, 200 k-points, 100-point k-mesh for the optics, 113 bands, k·p interpolation between the k-points, spin-polarised): 26 s on 16 vCPUs (AMD EPYC).", "r²SCAN+rVV10 single point with independent-particle optics (12 atoms, 200 k-points, 1 k-point for the optics, 45 empty bands, spin-polarised): 39 s on 16 vCPUs (Intel Xeon).", "Together these used 28 vCPU-minutes."]}}